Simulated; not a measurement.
{"formula": "LuCuS2", "space_group": "Pnma", "property": "infrared spectrum", "method": {"name": "r²SCAN, from the harmonic vibrations at Γ and the Born charges", "program": "dft", "known_error": "In our tests of r²SCAN on 200 measured infrared and Raman lines of 41 crystals, half of the frequencies were within 1.6% and nine in ten within 7%, soft ones worst, but no intensity was compared with a measurement."}, "notes": ["By symmetry, the optical modes are 8Ag + 4B1g + 8B2g + 4B3g, seen in Raman spectra alone; 7B1u + 3B2u + 7B3u, seen in infrared spectra alone; and 4Au, seen in neither.", "Only a few kinds of bond are examined in naming a mode's motion, so it may also stretch others.", "The lines are at their harmonic, transverse frequencies. Stability away from Γ wasn't calculated. Intensities are areas, averaged over directions and for a mole of the formula as it's written. A relative one has the largest as 100, and is null where symmetry forbids the line. Brackets give the direction of the field that is absorbed. Only the main shares of the kinetic energy are given.", "The remaining notes are on the crystal's structure and ground state.", "r²SCAN puts Cu's and Ag's filled d levels too high, so such a compound's gap is typically 0.6 to 1.1 eV too narrow, and can close."], "structure": {"cell": {"a": 13.126, "b": 3.876, "c": 6.192}, "sites": [["Lu", "4c", 0.1342, 0.25, -0.001], ["Cu", "4c", 0.4539, 0.25, 0.117], ["S", "4c", 0.2937, 0.25, 0.2626], ["S", "4c", 0.4599, 0.25, 0.7407]], "relaxed_in": "r²SCAN", "starting_structure": "a measured one from the Crystallography Open Database"}, "values": {"infrared_active_lines": 17, "strongest_line_cm-1": 190, "its_intensity_km_per_mol": 475, "total_intensity_km_per_mol": 1364, "highest_polar_longitudinal_frequency_cm-1": 372, "lines": [{"frequency_cm-1": 38, "symmetry": "Au", "relative_intensity": null, "raman_active": false, "kinetic_energy": "Lu 51%, Cu 34%, S 15%"}, {"frequency_cm-1": 54, "symmetry": "Ag", "relative_intensity": null, "raman_active": true, "kinetic_energy": "Lu 74%, S 16%"}, {"frequency_cm-1": 61, "symmetry": "B3g", "relative_intensity": null, "raman_active": true, "kinetic_energy": "Lu 87%"}, {"frequency_cm-1": 65, "symmetry": "B2u (∥ b)", "relative_intensity": 0, "raman_active": false, "kinetic_energy": "Cu 76%, Lu 22%"}, {"frequency_cm-1": 67, "symmetry": "Au", "relative_intensity": null, "raman_active": false, "kinetic_energy": "Cu 64%, Lu 33%"}, {"frequency_cm-1": 67, "symmetry": "B3u (∥ a)", "relative_intensity": 0, "raman_active": false, "kinetic_energy": "Cu 45%, Lu 37%, S 18%"}, {"frequency_cm-1": 67, "symmetry": "B1g", "relative_intensity": null, "raman_active": true, "kinetic_energy": "Lu 87%"}, {"frequency_cm-1": 74, "symmetry": "B1u (∥ c)", "relative_intensity": 1, "raman_active": false, "kinetic_energy": "Cu 81%, S 16%"}, {"frequency_cm-1": 78, "symmetry": "B2g", "relative_intensity": null, "raman_active": true, "kinetic_energy": "Cu 82%"}, {"frequency_cm-1": 78, "symmetry": "Ag", "relative_intensity": null, "raman_active": true, "kinetic_energy": "Cu 73%, Lu 19%"}, {"frequency_cm-1": 88, "symmetry": "B1g", "relative_intensity": null, "raman_active": true, "kinetic_energy": "Cu 91%"}, {"frequency_cm-1": 88, "symmetry": "B3u (∥ a)", "relative_intensity": 4, "raman_active": false, "kinetic_energy": "Cu 66%, Lu 27%"}, {"frequency_cm-1": 88, "symmetry": "B3g", "relative_intensity": null, "raman_active": true, "kinetic_energy": "Cu 93%"}, {"frequency_cm-1": 88, "symmetry": "B2g", "relative_intensity": null, "raman_active": true, "kinetic_energy": "Lu 52%, Cu 34%"}, {"frequency_cm-1": 92, "symmetry": "Ag", "relative_intensity": null, "raman_active": true, "kinetic_energy": "Cu 67%, Lu 20%"}, {"frequency_cm-1": 98, "symmetry": "B1u (∥ c)", "relative_intensity": 1, "raman_active": false, "kinetic_energy": "Lu 86%"}, {"frequency_cm-1": 105, "symmetry": "B2g", "relative_intensity": null, "raman_active": true, "kinetic_energy": "Lu 67%, Cu 26%"}, {"frequency_cm-1": 124, "symmetry": "B1u (∥ c)", "relative_intensity": 2, "raman_active": false, "kinetic_energy": "Cu 65%, Lu 31%"}, {"frequency_cm-1": 128, "symmetry": "B2g", "relative_intensity": null, "raman_active": true, "kinetic_energy": "Lu 61%, Cu 34%"}, {"frequency_cm-1": 136, "symmetry": "Ag", "relative_intensity": null, "raman_active": true, "kinetic_energy": "Lu 76%, Cu 17%"}, {"frequency_cm-1": 146, "symmetry": "B3u (∥ a)", "relative_intensity": 3, "raman_active": false, "kinetic_energy": "Lu 59%, Cu 39%"}, {"frequency_cm-1": 190, "symmetry": "B2u (∥ b)", "relative_intensity": 100, "raman_active": false, "kinetic_energy": "S 80%, Lu 17%", "motion": "stretches Cu–S"}, {"frequency_cm-1": 197, "symmetry": "Au", "relative_intensity": null, "raman_active": false, "kinetic_energy": "S 86%", "motion": "stretches Cu–S"}, {"frequency_cm-1": 209, "symmetry": "B3u (∥ a)", "relative_intensity": 56, "raman_active": false, "kinetic_energy": "S 78%", "motion": "stretches Cu–S"}, {"frequency_cm-1": 217, "symmetry": "Ag", "relative_intensity": null, "raman_active": true, "kinetic_energy": "S 77%, Cu 19%", "motion": "stretches Cu–S"}, {"frequency_cm-1": 224, "symmetry": "B1u (∥ c)", "relative_intensity": 48, "raman_active": false, "kinetic_energy": "S 72%, Cu 19%", "motion": "stretches Cu–S"}, {"frequency_cm-1": 233, "symmetry": "B3g", "relative_intensity": null, "raman_active": true, "kinetic_energy": "S 89%"}, {"frequency_cm-1": 234, "symmetry": "B2g", "relative_intensity": null, "raman_active": true, "kinetic_energy": "S 95%"}, {"frequency_cm-1": 237, "symmetry": "B1g", "relative_intensity": null, "raman_active": true, "kinetic_energy": "S 96%", "motion": "stretches Cu–S"}, {"frequency_cm-1": 240, "symmetry": "B3g", "relative_intensity": null, "raman_active": true, "kinetic_energy": "S 96%", "motion": "stretches Cu–S"}, {"frequency_cm-1": 242, "symmetry": "Ag", "relative_intensity": null, "raman_active": true, "kinetic_energy": "S 90%"}, {"frequency_cm-1": 242, "symmetry": "B2u (∥ b)", "relative_intensity": 7, "raman_active": false, "kinetic_energy": "S 96%"}, {"frequency_cm-1": 243, "symmetry": "B1g", "relative_intensity": null, "raman_active": true, "kinetic_energy": "S 91%"}, {"frequency_cm-1": 245, "symmetry": "B1u (∥ c)", "relative_intensity": 8, "raman_active": false, "kinetic_energy": "S 94%", "motion": "stretches Cu–S"}, {"frequency_cm-1": 248, "symmetry": "Au", "relative_intensity": null, "raman_active": false, "kinetic_energy": "S 95%"}, {"frequency_cm-1": 249, "symmetry": "B3u (∥ a)", "relative_intensity": 6, "raman_active": false, "kinetic_energy": "S 87%", "motion": "stretches Cu–S"}, {"frequency_cm-1": 252, "symmetry": "B2g", "relative_intensity": null, "raman_active": true, "kinetic_energy": "S 81%, Cu 17%", "motion": "stretches Cu–S"}, {"frequency_cm-1": 260, "symmetry": "B3u (∥ a)", "relative_intensity": 3, "raman_active": false, "kinetic_energy": "S 90%"}, {"frequency_cm-1": 273, "symmetry": "B1u (∥ c)", "relative_intensity": 15, "raman_active": false, "kinetic_energy": "S 87%", "motion": "stretches Cu–S"}, {"frequency_cm-1": 325, "symmetry": "Ag", "relative_intensity": null, "raman_active": true, "kinetic_energy": "S 96%", "motion": "stretches Cu–S"}, {"frequency_cm-1": 325, "symmetry": "B2g", "relative_intensity": null, "raman_active": true, "kinetic_energy": "S 96%", "motion": "stretches Cu–S"}, {"frequency_cm-1": 331, "symmetry": "Ag", "relative_intensity": null, "raman_active": true, "kinetic_energy": "S 93%"}, {"frequency_cm-1": 334, "symmetry": "B1u (∥ c)", "relative_intensity": 12, "raman_active": false, "kinetic_energy": "S 95%"}, {"frequency_cm-1": 352, "symmetry": "B3u (∥ a)", "relative_intensity": 20, "raman_active": false, "kinetic_energy": "S 97%"}, {"frequency_cm-1": 370, "symmetry": "B2g", "relative_intensity": null, "raman_active": true, "kinetic_energy": "S 93%"}]}, "ground_state": {"method": "r²SCAN", "program": "dft", "energy_above_hull_meV_per_atom": 0, "magnetic_order": "none"}, "notes_on_the_results": {"notes": ["The Born charges, as means over directions and each element's atoms, are 4.05 for Lu, 0.63 for Cu and −2.34 for S. A line's dipole needn't follow from the mean Born charges, since their principal values run from −3.37 to −1.34 for S."]}, "run_times": {"this_property": ["r²SCAN DFPT Γ-point phonons, permittivity and Born charges with their ground state (16 atoms, 48 k-points, further k-points of its own for the field's response): 3.3 min on 16 vCPUs (Intel Xeon)."]}}